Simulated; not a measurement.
{"formula": "CrF2", "space_group": "P2_1/c", "property": "relaxed structure and ground state", "method": {"name": "LDA", "program": "dft", "in_general": "The crystal is relaxed with density functional theory in a plane-wave PAW code, using LDA, the local density approximation, with spin. DFT starts from a learned potential's guess (PET-MAD or PET-OMat) where that lies near the starting structure, and from the starting structure too where the guess goes far. A few collinear magnetic orders are tried wherever a moment survives, and the relaxation keeps the starting symmetry unless such an order lowers it. All this is at 0 K, for perfectly ordered crystals, without zero-point energy, spin–orbit coupling, a Hubbard U or long-range dispersion forces.", "caveats": ["Its PAW files were made for PBE, and in tests two programs' LDA formation energies typically differed by 0.01 eV per atom, and by 0.02 in oxides."]}, "values": {"volume_Å3_per_atom": 12.1, "density_g_per_cm3": 4.12, "formation_energy_eV_per_atom": -2.184, "band_gap_eV": 0.89, "least_direct_gap_eV": 1.05, "magnetic_order": "antiferromagnetic", "net_spin_moment_μB_per_formula_unit": 0.0, "largest_atomic_spin_moment_μB": 2.89}, "structure": {"cell": {"a": 3.518, "b": 4.489, "c": 5.361, "beta": 120.97}, "sites": [["Cr", "2a", 0, 0, 0], ["F", "4e", 0.252, 0.1975, 0.7962]], "relaxed_in": "LDA", "starting_structure": "a measured one from the Crystallography Open Database", "before_relaxation": {"space_group": "P2_1/c", "cell": {"a": 3.505, "b": 4.718, "c": 5.561, "beta": 122.27}, "sites": [["Cr", "2a", 0, 0, 0], ["F", "4e", 0.253, 0.203, 0.797]]}}, "measured": ["Measured at an unlisted temperature: a = 3.505 Å, b = 4.718 Å, c = 5.561 Å and β = 122.27° (Wyckoff, Crystal Structures, volume 1, 1963; COD 9009095). The relaxed volume is 6.6% smaller. In the measured cell, the relaxed fractional coordinates put every atom within 0.03 Å of its measured place."], "notes_on_the_results": {"notes": ["Relaxed CrF₂: space group P2_1/c, 6 atoms in the primitive cell, 12.10 Å³ per atom, 4.12 g/cm³", "Neighbours: Cr has 6 F (2 at 1.92, 2 at 1.94 and 2 at 2.44 Å) [CrF₆ octahedron, uneven bonds, angles 74 to 106°]. F has 3 Cr (1 at 1.92, 1 at 1.94 and 1 at 2.44 Å, the nearest two 130° apart). The shortest Cr–Cr distance is 3.50 Å.", "The strongest bonds, judged by their lengths, form a three-dimensional network, which would be layers without the Cr–F bonds of 2.44 Å or more.", "Formation energy: −2.184 eV per atom, from bcc Cr (space group Im-3m) and F₂ molecules.", "Magnetism: antiferromagnetic, with no net moment. Spins are opposed in all of the Cr–Cr pairs at 3.50 Å and in none at 3.52 Å. The spins form alternating (001) layers, 2.3 Å apart. The moments within atomic spheres, whose radii are about 0.4 of each atom's shortest bond and so grow with it, are Cr ±2.89 μB.", "This is the lowest state found from 13 collinear starts. On the structure relaxed from parallel spins, rougher runs with fewer k-points give the states these energies in meV per Cr, by the share of Cr–Cr pairs that are opposed: this order (none at 3.47 Å, all at 3.53 Å and none at 4.57 Å), −5.6; none at 3.47 Å, half at 3.53 Å and all at 4.57 Å, −4.9; none at 3.47 Å, half at 3.53 Å and half at 4.57 Å, −4.4; none at 3.47 Å, half at 3.53 Å and none at 4.57 Å, −4.1; parallel, 0; all at 3.47 Å, all at 3.53 Å and none at 4.57 Å, +5.3. With each relaxed and with the full k-points, this state lies 11.1 meV per Cr below parallel spins. The list leaves out further states, from +10.5 up.", "Band gap (LDA): 0.89 eV, indirect, from the zone-boundary point k = (0, 0, 0.5) to a point near k = (0.16, 0.42, −0.53). The least direct gap is 1.05 eV, at a point near k = (0.12, 0.36, −0.46). Here k is in the reciprocal axes of the conventional cell."]}, "run_times": {"this_calculation": ["LDA single point, 18 runs: from 5 s (6 atoms, 180 k-points, spin-polarised, light settings) to 17 s (12 atoms, 90 k-points, spin-polarised, light settings) on 4 vCPUs, summing to 2.6 min.", "LDA single point, 2 runs (24 atoms, 40 k-points, spin-polarised, light settings): 5 to 6 s each on 16 vCPUs.", "LDA relaxation (6 atoms, 216 k-points, spin-polarised, 8 steps): 15 s on 4 vCPUs (AMD EPYC).", "LDA relaxation, 3 runs (6 atoms, spin-polarised): from 5 s (270 k-points, 4 steps) to 6 s (504 k-points, 2 steps) on 16 vCPUs (AMD EPYC), summing to 17 s.", "LDA single point with band energies (6 atoms, 504 k-points, bands at 756 k-points, spin-polarised): 9 s on 16 vCPUs (Intel Xeon).", "LDA single point with band energies (6 atoms, 504 k-points, bands at 67 k-points, spin-polarised): 13 s on 4 vCPUs (Intel Xeon).", "Together these used 22 vCPU-minutes."]}}